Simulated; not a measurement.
{"formula": "Cu2ZnGeTe4", "space_group": "I-42m", "property": "dilute substitutional solute", "of": {"solute": "P"}, "method": {"name": "r²SCAN+rVV10 supercell, relaxed in a fixed cell and corrected for its strain", "program": "dft", "known_error": "In pure non-magnetic metals, plain r²SCAN missed 22 measured heats of solution by 0.13 eV on average and up to 0.5, 32 changes of volume by 0.6 Å³ and up to 3.8, with transition metals' the worst, and 18 bindings with a vacancy by 0.07 eV and up to 0.2, and all three heats at saturation were 0.3 to 0.7 eV too high; no compound was checked."}, "notes": ["One atom of P took the place of one of Te or Ge or Zn or Cu in a supercell of 48 atoms that repeats every 11.2 Å, and the atoms were relaxed in the fixed cell. Each of four unlike sites was calculated.", "The values leave out spin–orbit coupling.", "The remaining notes are on the crystal's structure and ground state.", "r²SCAN+rVV10 puts Cu's and Ag's filled d levels too high, so such a compound's gap is typically 0.6 to 1.1 eV too narrow, and can close."], "caution": "Some of these results are doubtful; see the notes after them.", "structure": {"cell": {"a": 5.994, "c": 11.917}, "sites": [["Cu", "4d", 0, 0.5, 0.25], ["Zn", "2a", 0, 0, 0], ["Ge", "2b", 0, 0, 0.5], ["Te", "8i", 0.2487, 0.2487, 0.3674]], "relaxed_in": "r²SCAN+rVV10", "starting_structure": "a calculated one from the Materials Project"}, "values": {"replaces": "Te", "heat_of_solution_from_its_element_eV": 0.22, "chemical_potential_of_the_replaced_atom_for_that_heat_from_its_element_eV": -0.14, "heat_of_solution_at_saturation_eV": 0.46, "change_of_volume_Å3_per_solute_atom": -20.8}, "ground_state": {"method": "r²SCAN+rVV10", "program": "dft", "energy_above_hull_meV_per_atom": 14, "magnetic_order": "none"}, "notes_on_the_results": {"notes": ["Its heat of solution on Te is 0.22 eV, counted from black P (space group Cmce; measured enthalpies usually start from red P or else from white P, which lies higher). That is for the growth of the host that favours the solute most, with a chemical potential, counted from the element at 0 K, of −0.14 eV for Te, in equilibrium with elemental Ge and solid GeTe from Alexandria. The heat would be 1.11 eV on Ge, 1.81 eV on Zn and 2.60 eV on Cu, in the growth that favours each. So those differences needn't be site preferences. The P prefers the site of Te to that of Ge by 1.03 eV where the host is grown poorest in Te, and the site of Te to that of Ge by 0.75 eV where it is poorest in Ge or Zn or Cu. At saturation the heat on Te is 0.46 eV, with chemical potentials, counted from the elements at 0 K, of −0.14 eV for P and −0.05 eV for Te, in equilibrium with solid GeTe from Alexandria, solid Cu₃GeTe₄ (structure by analogy) and solid CuGe₂P₃ from Alexandria. That heat depends on how stable solid GeTe, solid Cu₃GeTe₄ and solid CuGe₂P₃ really are, for which only a predicted structure was used. The higher the heat at saturation, the less dissolves.", "With the P on Te, relaxing moves the nearest atoms: 2 Cu by 0.30 Å inwards; 1 Ge by 0.29 Å inwards; 1 Zn by 0.34 Å inwards. The P ends 0.03 Å off the site, and as nearest neighbours has 2 Cu at 2.24 Å, 1 Ge at 2.33 Å and 1 Zn at 2.34 Å. By the cell's stress and the host's bulk modulus, each atom of P would shrink the crystal by 20.8 Å³, or 78% of a mean atom's volume. For the fixed cell's strain, 0.04 eV has been taken off its energy there. For a large misfit, larger cells changed the heats by up to 0.2 eV in our three tests, and may change them by more. This state has no moments, and no run started with one on the solute.", "On Ge the P would change the volume by −0.6 Å³, and has 4 Te at 2.63 Å. On Zn it would change the volume by +9.2 Å³, and has 4 Te at 2.63 to 2.76 Å. On Cu it would change the volume by +11.4 Å³, ends 0.89 Å off the site, and has 3 Te at 2.56 to 2.85 Å.", "No site between the atoms was calculated. Each cell was relaxed again after the P had been pushed 0.3 Å off its place, so that no symmetry could hold it. That gained no more than 0.02 eV. A lower form may still have been missed. Zero-point motion and the entropy of vibrations are left out.", "Only the neutral solute was calculated. The host's bands only touch or overlap slightly, so the real crystal may have a gap, and a charged solute may then cost less."]}, "run_times": {"this_property": ["Choice of a supercell: 3 s on 16 vCPUs (AMD EPYC).", "r²SCAN+rVV10 single point (8 atoms, 840 k-points): 34 s on 16 vCPUs (AMD EPYC).", "r²SCAN+rVV10 single point, 10 runs: from 42 s (8 atoms, 840 k-points) to 6.1 min (48 atoms, 140 k-points) on 16 vCPUs (AMD EPYC), summing to 27 min.", "r²SCAN+rVV10 relaxation in a fixed cell, 12 runs (48 atoms, 12 k-points): from 36 s (5 steps) to 2.8 min (16 steps) on 16 vCPUs (AMD EPYC), summing to 16 min.", "Together these used 12 vCPU-hours.", "Its runs, timed or not, include those on the perfect crystal, but not any shared ones behind its elements' energies and its competing phases."]}}